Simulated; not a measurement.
{"formula": "La2H5", "space_group": "I4_1/amd", "property": "Seebeck coefficient against doping and temperature", "of": {"carriers": "electrons"}, "method": {"name": "Boltzmann equation at a constant relaxation time, on r²SCAN's bands with spin–orbit coupling", "program": "The DFT code and BoltzTraP2 26.3.1", "known_error": "In our tests on six undoped semimetals at 300 K, it had the wrong sign in four, and missed the measured coefficients by 9 to 177 μV/K. In later tests with the DFT code on ScAs and WSi₂, whose bands overlap by over 1 eV, it had the right signs, and missed their small coefficients by up to 7 μV/K. Our only test on a doped crystal whose bands overlap by over 0.1 eV in r²SCAN was Cu₃SbSe₄, which is really a semiconductor, and there it missed measured coefficients by up to 340 μV/K."}, "notes": ["Each mass is that of one parabolic band with as many electrons and the same conductivity or Seebeck coefficient. Those are of the electrons alone, and count the undoped crystal's own among them.", "The values without an axis are for grains of all orientations side by side.", "While one sign of carrier conducts, the coefficient depends on how the relaxation time changes with energy, and not on its length. The second set of values has scattering in proportion to the density of states, which in doped crystals missed measurements by more, nearly always falling short, and sometimes had the wrong sign. Among undoped semimetals it had the measured sign in CoSi, NbP, NbAs, TaAs and ScAs, but on r²SCAN's bands not in Fe₂VAl.", "Doping only moves the Fermi level in the static crystal's bands, which is crude at 10²¹ per cm³. Phonon drag and polarons are left out, and whether the crystal can be so doped or so heated isn't calculated."], "caution": "Some of these results are doubtful; see the notes after them.", "structure": {"origin_choice": 2, "cell": {"a": 5.593, "c": 11.325}, "sites": [["La", "8e", 0, 0.25, 0.1209], ["H", "4a", 0, 0.75, 0.125], ["H", "16f", 0.2695, 0, 0]], "relaxed_in": "r²SCAN", "starting_structure": "a calculated one from the Materials Project"}, "values": {"net_doping_per_cm3": [1e+18, 1e+19, 1e+20, 1e+21], "seebeck_coefficient_microvolt_per_K": {"300 K": [-6, -6, -6, -10], "600 K": [-12, -12, -12, -16], "900 K": [-15, -15, -15, -18]}, "seebeck_coefficient_with_scattering_by_density_of_states_microvolt_per_K": {"300 K": [18, 19, 19, 8], "600 K": [19, 19, 19, 15], "900 K": [14, 14, 14, 11]}, "seebeck_coefficient_by_axis_microvolt_per_K": {"a": {"300 K": [-6, -6, -7, -18], "600 K": [-12, -12, -13, -26], "900 K": [-14, -14, -15, -26]}, "c": {"300 K": [-6, -6, -6, -3], "600 K": [-12, -12, -11, -7], "900 K": [-16, -16, -15, -10]}}, "conductivity_over_relaxation_time_1e18_per_ohm_m_s": {"300 K": [110, 110, 110, 120], "600 K": [110, 110, 110, 120], "900 K": [110, 110, 110, 120]}, "conductivity_over_relaxation_time_by_axis_1e18_per_ohm_m_s": {"a": {"300 K": [70, 70, 71, 79], "600 K": [75, 75, 75, 82], "900 K": [80, 80, 80, 86]}, "c": {"300 K": [180, 180, 180, 190], "600 K": [180, 180, 180, 190], "900 K": [180, 180, 180, 180]}}, "undoped_seebeck_coefficient_microvolt_per_K": {"300 K": -6, "600 K": -12, "900 K": -15}, "undoped_seebeck_coefficient_with_scattering_by_density_of_states_microvolt_per_K": {"300 K": 18, "600 K": 19, "900 K": 14}, "undoped_seebeck_coefficient_by_axis_microvolt_per_K": {"a": {"300 K": -6, "600 K": -12, "900 K": -14}, "c": {"300 K": -6, "600 K": -12, "900 K": -16}}, "undoped_conductivity_over_relaxation_time_1e18_per_ohm_m_s": {"300 K": 110, "600 K": 110, "900 K": 110}, "undoped_conductivity_over_relaxation_time_by_axis_1e18_per_ohm_m_s": {"a": {"300 K": 70, "600 K": 75, "900 K": 80}, "c": {"300 K": 180, "600 K": 180, "900 K": 180}}, "undoped_carriers_of_each_sign_per_cm3": {"300 K": 1.2e+21, "600 K": 1.3e+21, "900 K": 1.4e+21}, "fermi_level_above_the_conduction_band_bottom_eV": {"300 K": [0.4, 0.4, 0.41, 0.47], "600 K": [0.39, 0.39, 0.4, 0.46], "900 K": [0.38, 0.38, 0.39, 0.45]}, "conductivity_mass_in_electron_masses": {"300 K": [0.5, 0.5, 0.52, 0.63], "600 K": [0.53, 0.53, 0.54, 0.66], "900 K": [0.58, 0.58, 0.59, 0.7]}, "seebeck_mass_in_electron_masses": {"300 K": [0.82, 0.82, 0.87, 1.2], "600 K": [0.85, 0.86, 0.88, 1.1], "900 K": [0.87, 0.87, 0.89, 1.0]}, "highest_power_factor_over_relaxation_time_1e10_W_per_m_K2_s": {"300 K": 1.1, "600 K": 3.0, "900 K": 3.8}, "doping_at_that_power_factor_per_cm3": {"300 K": 1e+21, "600 K": 1e+21, "900 K": 1e+21}, "seebeck_coefficient_at_that_power_factor_microvolt_per_K": {"300 K": -10, "600 K": -16, "900 K": -18}, "overlap_of_these_bands_eV": 0.95}, "ground_state": {"method": "r²SCAN", "program": "dft", "energy_above_hull_meV_per_atom": 0, "magnetic_order": "none"}, "notes_on_the_results": {"notes": ["The undoped crystal's own electrons and holes change the coefficient by 10 μV/K or more up to 10²¹ per cm³ at 300 K, up to 10²¹ at 600 K and up to 10²¹ at 900 K, and the second set's often at heavier doping and lower temperature too. Those values hang on the overlap, and on giving electrons and holes the same relaxation time. r²SCAN can close a real gap. HSE06 gives these bands no gap.", "The bands have an overlap of 0.95 eV, against an overlap of 0.99 eV without spin–orbit coupling. A narrow gap or an overlap can change much with the method, and these results with it. r²SCAN puts empty f bands too low and filled ones too high, so these results would be unreliable if the narrow f bands of La lay near a band edge, which this calculation doesn't tell.", "Within 0.3 eV of their bottom, the conduction bands have minima at the zone-boundary point k = (0, 0, 1) (one valley). Here k is in the reciprocal axes of the conventional cell. Valleys with a barrier of under 15 meV between them count as one.", "BoltzTraP2 interpolated the bands from 668 k-points that symmetry leaves distinct, and misses further points in and around the overlap by about 4 meV.", "If the real crystal has a gap, even HSE06 may leave it too narrow or closed, since the structure was relaxed without one, which can move the bonds that set it.", "The undoped values hang on the overlap, and the coefficient above all on the assumption that electrons and holes have the same relaxation time. At 300, 600 and 900 K the two sets disagree even in its sign, so the bands alone don't settle it.", "The highest power factor is sought among the dopings of 10¹⁷ to 10²¹ per cm³ that give the coefficient the carriers' own sign, and leave the Fermi level within 0.5 eV of the overlap. At 300, 600 and 900 K it is still rising at one of those limits. At 300, 600 and 900 K its coefficient is under 100 μV/K in size, so the carriers' own conduction of heat would leave a poor thermoelectric.", "The remaining notes are on the crystal's structure and ground state.", "The crystal's relaxation began in space group I4_1md with 14 atoms in the primitive cell, and ended within 0.03 Å of the higher symmetry of space group I4_1/amd."]}, "run_times": {"this_property": ["r²SCAN+SOC single point with band energies, 4 runs (14 atoms, 288 k-points): from 19 s (bands at 30 k-points) to 64 s (bands at 252 k-points) on 16 vCPUs (Intel Xeon), summing to 2.9 min.", "BoltzTraP2, band interpolation and Boltzmann transport (14 atoms, 16 bands, 668 irreducible k-points): 20 s on 4 vCPUs (AMD EPYC).", "BoltzTraP2, band interpolation and search for valleys (14 atoms, 16 bands, 668 irreducible k-points): 13 s on 4 vCPUs (AMD EPYC).", "Together these used 49 vCPU-minutes."]}}